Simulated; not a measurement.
{"formula": "Cs2GaSb2", "space_group": "Pnma", "property": "lattice thermal conductivity", "of": {"temperature_K": 600}, "method": {"name": "the phonons' Boltzmann equation with three-phonon, four-phonon and isotope scattering, and wave-like tunnelling between branches, on forces from r²SCAN+rVV10", "program": "The DFT code, phono3py 4.13 and FourPhonon 1.3, with our own scripts for the force constants", "known_error": "In our tests near 300 K, some in PBEsol, crystals that were too anharmonic for this method or had imaginary modes came out at 0.3 to 4 times the measured value."}, "notes": ["An element's sites are numbered in the order in which the structure lists them.", "Wavevectors q are in the reciprocal axes of the conventional cell.", "The values leave out spin–orbit coupling.", "The remaining notes are on the crystal's structure and ground state.", "Without spin–orbit coupling, a narrow gap in r²SCAN+rVV10 of a compound of Sb, Te, Hg or Tl can be too wide as well as too narrow."], "caution": "Some of these results are doubtful; see the notes after them.", "structure": {"cell": {"a": 18.035, "b": 11.115, "c": 8.343}, "sites": [["Cs", "8d", 0.1304, 0.0323, 0.1223], ["Cs", "8d", 0.138, 0.056, 0.6301], ["Ga", "4c", 0.4206, 0.25, 0.3607], ["Ga", "4c", 0.4219, 0.25, 0.8914], ["Sb", "4c", 0.0122, 0.25, 0.3723], ["Sb", "4c", 0.2804, 0.25, 0.3], ["Sb", "4c", 0.2815, 0.25, 0.952], ["Sb", "4c", 0.4961, 0.25, 0.6248]], "relaxed_in": "r²SCAN+rVV10", "starting_structure": "a measured one from the Crystallography Open Database"}, "values": {"conductivity_W_per_m_K": null}, "ground_state": {"method": "r²SCAN+rVV10", "program": "dft", "energy_above_hull_meV_per_atom": 0, "magnetic_order": "none"}, "notes_on_the_results": {"notes": ["The conductivity isn't settled, since in displacements as large as thermal motion's at 600 K the cubic forces are 33.0% of the harmonic ones, and we trust force constants of the lattice at rest only up to 30%. Its phonons' widths are on average 7.7% of their frequencies. The fitted force constants give no imaginary phonon.", "The solution itself came to 0.24 W/(m K), as a mean over directions. That and the figures below may be far off, and count as no values. In our tests, crystals that were too anharmonic mostly came out at 0.4 to 0.9 times their measured conductivities, but CuI at 4 times. The force constants were fitted to the forces in 36 randomly displaced supercells, with Born charges found by perturbation theory with r²SCAN.", "By direction, the solution came to 0.20 W/(m K) along a, 0.21 along b and 0.30 along c.", "The heat capacity is 0.98 MJ/(m³ K). In displacements as large as classical thermal motion's, the cubic forces are 33% of the harmonic ones. The strongest bonds set that figure, which says little of a loosely held atom. Over all the modes, most of which carry little heat, the phonons' widths are on average 7.7% of their frequencies, and would be 4.4% without four-phonon scattering. Four-phonon collisions make 24% of the scattering of those that carry the heat.", "Half of the heat is carried by phonons below 18 cm⁻¹, and nine tenths below 52, in a spectrum that reaches 250 and whose widest gap runs from 149 to 220. Half is carried by free paths of over 9.4 nm, in modes that hold 0.46% of the heat capacity. Half is carried by phonons that are faster than 1.3 km/s, and half by those that live longer than 6.0 ps. These medians follow whichever modes still carry the heat, so more scattering can raise them.", "By frequency, 54% of the heat is carried below 20 cm⁻¹, and from there, in steps of 10 cm⁻¹, the shares are 28, 5, 3, 2, 1, 1, 1 and 2%, with 3% above 100. By branch, counted from the lowest at each wavevector, the first 6 carry 19, 21, 20, 10, 5 and 2%, and the other 114 together 22%.", "These are the 8 modes with the largest shares of the heat on this mesh of 105 wavevectors, each with its number of equivalent wavevectors, its frequency, speed and lifetime, and their joint share: branch 3 at q = (0, 0, 1/7), ×2, 18 cm⁻¹, 2.8 km/s, 15 ps, 6.5%; branch 3 at q = (0, 1/5, 0), ×2, 14 cm⁻¹, 2.3 km/s, 16 ps, 5.3%; branch 2 at q = (0, 1/5, 1/7), ×4, 14 cm⁻¹, 1.6 km/s, 18 ps, 5.0%; branch 1 at q = (1/3, 1/5, 0), ×4, 11 cm⁻¹, 1.3 km/s, 25 ps, 4.5%; branch 4 at q = (1/3, 0, 0), ×2, 15 cm⁻¹, 2.3 km/s, 12 ps, 4.5%; branch 3 at q = (0, 1/5, 1/7), ×4, 20 cm⁻¹, 2.3 km/s, 7.6 ps, 4.2%; branch 4 at q = (1/3, 0, 1/7), ×4, 21 cm⁻¹, 2.4 km/s, 5.7 ps, 3.5%; branch 1 at q = (1/3, 1/5, 1/7), ×8, 13 cm⁻¹, 1.2 km/s, 11 ps, 3.1%. The modes nearest Γ also stand for the longer waves that the mesh misses, so their shares, and those of the lowest frequencies, depend on the mesh. The four-phonon rates are sampled at random, so the lifetime and share of a mode that is scattered mostly that way can be far off.", "It would be 25% higher without four-phonon scattering, 1% higher with one isotope of each element, and the same by relaxation times, which treat every collision as resisting the flow. Tunnelling between modes gives 40% of it, or 0.10 W/(m K), which is left out of the shares of the heat above. Our own correction for the longest sound waves, which phono3py's mesh samples poorly, gives 12% of the conductivity. In grains of 100 nm, whose walls scatter every phonon, it is 0.22 W/(m K), or 92% as much. That includes 0.10 W/(m K) of tunnelling, which was calculated again with the walls' scattering added to the modes' widths. Of the heat in those grains, tunnelling aside, half is carried below 20 cm⁻¹ and nine tenths below 60, and the lowest three branches carry 57%. With tunnelling, the conductivity within such a grain is 0.19 W/(m K) along a, 0.19 along b and 0.28 along c. Tunnelling isn't calculated again for the mean values without four-phonon scattering and with one isotope of each element, but is held at 0.10 W/(m K).", "By the fitted force constants, the lowest optical mode at Γ is 19 cm⁻¹, moving the atoms mostly along c, with 52% of its kinetic energy on Cs (26% on Cs2 and 25% on Cs1), 35% on Sb (16% on Sb1) and 14% on Ga; and the lowest mode of the waves that double the cell, at q = (1/2, 0, 0), is 11 cm⁻¹, moving the atoms mostly along b, with 47% of its kinetic energy on Cs (24% on Cs2 and 23% on Cs1), 42% on Sb (12% on Sb1 and 10% on Sb2) and 11% on Ga. Under 40 cm⁻¹ the fit can be off by tens of cm⁻¹, and can hide a weak instability. A mode can be low because its atoms are heavy, so these shares needn't show which atom is held most loosely.", "At 600 K its phonons are strongly damped. Heat then also shifts their frequencies, which is left out, and can change the value by a third or more.", "A separate calculation of its harmonic spectrum, by frozen waves, found no imaginary mode at its own wavevectors."]}, "run_times": {"this_property": ["Drawing of randomly displaced supercells: 2 s on 4 vCPUs (AMD EPYC).", "r²SCAN+rVV10 single point, 40 runs: from 19 s (120 atoms, 2 k-points) to 5.0 min (200 atoms, 4 k-points) on 16 vCPUs, summing to 44 min.", "r²SCAN DFPT permittivity and Born charges with their ground state (40 atoms, 18 k-points, 72-point k-mesh for the density and further k-points of its own for the field's response): 24 s on one H100 GPU.", "phono3py and FourPhonon, phonon Boltzmann transport with three-phonon scattering and randomly sampled four-phonon processes, after a fit of force constants to given forces (40 atoms, 105 three-phonon q-points): 9.2 min on 16 vCPUs (AMD EPYC).", "Together these used 14 vCPU-hours and 24 s of an H100."]}}